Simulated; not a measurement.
{"formula": "CaGa2SnO6", "space_group": "R-3", "property": "Seebeck coefficient against doping and temperature", "of": {"carriers": "electrons"}, "method": {"name": "Boltzmann equation at a constant relaxation time, on HSE06's bands with spin–orbit coupling, as our own script fitted them to its levels and r²SCAN's", "program": "The DFT code and BoltzTraP2 26.3.1", "known_error": "In our only tests with gaps over 1 eV in r²SCAN, on three oxides and TiCoSb, whose gaps reach 2.2 eV, it fell short of all 14 measured coefficients, typically by a third."}, "notes": ["BoltzTraP2 interpolated the bands from 525 k-points that symmetry leaves distinct, and misses further points near the edges by about 3 meV.", "Each mass is that of one parabolic band with as many electrons and the same conductivity or Seebeck coefficient.", "The values without an axis are for grains of all orientations side by side.", "While one sign of carrier conducts, the coefficient depends on how the relaxation time changes with energy, and not on its length. The second set of values has scattering in proportion to the density of states, which in doped crystals missed measurements by more, nearly always falling short, and sometimes had the wrong sign.", "The highest power factor is sought among the dopings of 10¹⁷ to 10²¹ per cm³ that give the coefficient the carriers' own sign, and leave the Fermi level within 0.5 eV of the gap.", "Doping only moves the Fermi level in the static crystal's bands, which is crude at 10²¹ per cm³. Phonon drag and polarons are left out, and whether the crystal can be so doped or so heated isn't calculated.", "The remaining notes are on the crystal's structure and ground state.", "The gap in r²SCAN is typically 20 to 30% too narrow, by our tests."], "caution": "Some of these results are doubtful; see the notes after them.", "structure": {"cell": {"a": 5.201, "c": 16.561}, "sites": [["Ca", "3a", 0, 0, 0], ["Ga", "6c", 0, 0, 0.1823], ["Sn", "3b", 0, 0, 0.5], ["O", "18f", 0.0028, 0.3192, 0.8967]], "relaxed_in": "r²SCAN", "starting_structure": "a calculated one from the Open Quantum Materials Database"}, "values": {"net_doping_per_cm3": [1e+18, 1e+19, 1e+20, 1e+21], "seebeck_coefficient_microvolt_per_K": {"300 K": [-364, -178, -52, null], "600 K": [-454, -260, -98, null], "900 K": [-508, -312, -136, null]}, "seebeck_coefficient_with_scattering_by_density_of_states_microvolt_per_K": {"300 K": [-316, -138, -31, null], "600 K": [-406, -214, -64, null], "900 K": [-458, -263, -94, null]}, "seebeck_coefficient_by_axis_microvolt_per_K": {"a": {"300 K": [-365, -178, -52, null], "600 K": [-455, -261, -98, null], "900 K": [-508, -313, -136, null]}, "c": {"300 K": [-364, -177, -51, null], "600 K": [-454, -260, -97, null], "900 K": [-507, -311, -134, null]}}, "conductivity_over_relaxation_time_1e18_per_ohm_m_s": {"300 K": [0.077, 0.76, 7.2, null], "600 K": [0.075, 0.74, 7.1, null], "900 K": [0.073, 0.72, 7.0, null]}, "conductivity_over_relaxation_time_by_axis_1e18_per_ohm_m_s": {"a": {"300 K": [0.086, 0.86, 8.1, null], "600 K": [0.084, 0.83, 8.0, null], "900 K": [0.082, 0.81, 7.8, null]}, "c": {"300 K": [0.058, 0.58, 5.4, null], "600 K": [0.056, 0.56, 5.3, null], "900 K": [0.055, 0.54, 5.2, null]}}, "fermi_level_above_the_conduction_band_bottom_eV": {"300 K": [-0.04, 0.03, 0.2, null], "600 K": [-0.14, -0.01, 0.19, null], "900 K": [-0.26, -0.08, 0.17, null]}, "conductivity_mass_in_electron_masses": {"300 K": [0.37, 0.37, 0.39, null], "600 K": [0.38, 0.38, 0.4, null], "900 K": [0.39, 0.39, 0.41, null]}, "seebeck_mass_in_electron_masses": {"300 K": [0.37, 0.37, 0.37, null], "600 K": [0.37, 0.37, 0.38, null], "900 K": [0.37, 0.37, 0.38, null]}, "highest_power_factor_over_relaxation_time_1e10_W_per_m_K2_s": {"300 K": 2.5, "600 K": 7.1, "900 K": 13}, "doping_at_that_power_factor_per_cm3": {"300 K": 2e+19, "600 K": 6e+19, "900 K": 1e+20}, "seebeck_coefficient_at_that_power_factor_microvolt_per_K": {"300 K": -130, "600 K": -132, "900 K": -136}, "gap_of_these_bands_eV": 4.97}, "ground_state": {"method": "r²SCAN", "program": "dft", "energy_above_hull_meV_per_atom": 53, "magnetic_order": "none"}, "notes_on_the_results": {"notes": ["The bands are r²SCAN's, corrected by a fit to HSE06's own levels at 53 k-points. Near the edges the fit misses a point that is left out of it by about 6 meV, on average.", "The bands have a gap of 4.97 eV, against a gap of 3.95 eV in r²SCAN with spin–orbit coupling.", "Within 0.3 eV of their bottom, the conduction bands have minima at Γ (one valley).", "A null Seebeck coefficient at one doping is where the Fermi level would lie over 0.5 eV beyond the gap, which wasn't calculated."]}, "run_times": {"this_property": ["r²SCAN+SOC single point with band energies, 8 runs (10 atoms, 81 k-points): from 8 s (bands at 56 k-points) to 29 s (bands at 137 k-points) on 16 vCPUs, summing to 2.1 min.", "Gaussian-process model of a hybrid's correction to the bands, 3 runs: 2 to 4 s each on 4 vCPUs (AMD EPYC), summing to 9 s.", "HSE06+SOC single point with band energies, 2 runs (10 atoms, 32 k-points, light settings): 2.2 min (bands at 25 k-points) and 2.4 min (bands at 20 k-points) on 16 vCPUs (Intel Xeon).", "BoltzTraP2, band interpolation and Boltzmann transport (10 atoms, 10 bands, 525 irreducible k-points): 9 s on 4 vCPUs (AMD EPYC).", "BoltzTraP2, band interpolation and search for valleys (10 atoms, 10 bands, 525 irreducible k-points): 6 s on 4 vCPUs (AMD EPYC).", "Together these used 1.8 vCPU-hours."]}}